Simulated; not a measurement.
{"subject": "A step of wet etching: the Si–O bond of SiH(CH₃)₂–OSiH₃, attacked in water by OH⁻, with 3 further water molecules", "context": "The cluster is a free molecule that stands for one site of a silylated oxide or low-k film, with no lattice to hold it. The etchant is met in TMAH, KOH and ammonia baths. Clusters and etchants are crossed systematically, so this needn't be a workable etch, and one step's rate isn't a film's etch rate.", "cluster_smiles": "C[SiH:1](C)[O:2][SiH3]", "etchant_smiles": "[OH-:3]", "numbered_atoms": "1 is the centre, 2 leaves it, and 3 or an atom like it attacks. Protons on N, O, S and halogens are free to move, so the names are of the starting forms.", "total_charge": -1, "method": {"search": "A learned potential (OrbMol-v2), with a correction for the solvent that we fitted to DFT, searched at random for the complexes, intermediates and saddles, with protons passing directly or by way of the other molecules. It kept only paths on which the named etchant breaks the named bond, though a water may bind the centre too, and which leave the cluster's other bonds whole. So an attack by another of the molecules, on another bond or on a capping group may be faster. Most of that search ran on a quicker network that we taught to copy the potential, which then refined the lowest. All structures are closed shells, so no path by way of radicals, or of the solid's own electrons and holes, was searched.", "structures_and_vibrations": "B3LYP-D4 in PySCF, in a C-PCM continuum of water with SMD's radii (but at least 2 Å for metals), then converged the lowest candidates, followed each saddle downhill to both its ends by relaxations in short steps, and gave the vibrations, by differences of its forces. Its basis is def2-SVP on H to F, and def2-TZVP on heavier atoms without the main groups' f functions, with diffuse functions on N, chalcogens and halogens. Every structure, vibration and energy here is from DFT or beyond. ", "energies": "Final energies are single points by PySCF, in the def2-TZVPD basis with density fitting, in SMD's continuum of water at 25 °C, with SMD18's radii for Br and I and at least 2 Å for each metal. Elements past Kr have def2's scalar-relativistic core potentials, and there is no other relativity, no spin–orbit coupling and no counterpoise correction. The second continuum is C-PCM, with 1.2 times the van der Waals radii (1.32 Å for H, and at least 2.4 Å for metals) and no surface tensions. The values in a vacuum are on the same structures. There most ions with two or more negative charges don't bind their last electrons, which only the basis holds in. CCSD(T) is a composite estimate of its basis limit in a vacuum, with ωB97M-V's solvation energy added: Hartree–Fock in quadruple zeta, MP2's correlation extrapolated from triple and quadruple zeta (both by PySCF), and Psi4's DLPNO-CCSD(T) less its local MP2 in triple zeta, with its normal cut-offs, but for a tight one on pairs and looser ones on triples. The bases are jun-cc-pV(n+d)Z for H, B to F and Al to Cl, cc-pwCVnZ for the d block, and aug-cc-pwCVnZ less its highest diffuse shell for the heavier p block, with core potentials from Cu on. The d block's outer cores and the heavier p block's d shells are correlated, and other cores are frozen. On 14 small reactions of ours, the local approximation was 0.014 eV (0.6% of their mean size) from canonical CCSD(T) on average, and at most 0.04 eV (3%), and bound every complex a little too weakly.", "charges_and_bond_orders": "Charges, Wiberg's bond orders (both in intrinsic atomic orbitals) and frontier levels are ωB97M-V's in SMD. Atoms are numbered by their lines in that point's own structure, and angles are in degrees.", "free_energies": "A free energy adds to each method's energy the zero-point and thermal terms of a rigid rotor and harmonic oscillator, with Grimme's free-rotor entropy for soft modes, at 1 mol/L. Each state is the lowest arrangement that was found for it, with no symmetry number or entropy of conformers, so values are for one bond. Changes of conformer and of hydrogen bonds, the moves of protons away from an intermediate's centre or within the reactants' and products' complexes, and a metal's uptake of water are all taken to be fast.", "barriers_and_rates": "The barrier is the largest rise in free energy along the path, from the separate reactants, their complex, or any intermediate that is reached before that rise's top. B3LYP-D4, with estimated thermal terms, judges which minima off the path are so reached. But where such a minimum seemed deep enough to raise the barrier, and its way in lay within about 30 kJ/mol of that top, ωB97M-V at 25 °C settles it for all methods. Every method's barrier is along the path that is lowest by ωB97M-V, which needn't be its own lowest. Rates are Eyring's, with no tunnelling or recrossing. The continuum is that of pure water at 25 °C at every temperature, which is a rough stand-in for a hot or concentrated bath, and its own entropy is counted in the energy. Bringing molecules together costs a gas's entropy here, so a barrier from the separate reactants probably grows too fast with temperature, by roughly 15 kJ/mol in 100 K, and these rates give no reliable activation energy."}, "known_errors": "These calculations missed their check against measurements, in every method. On 31 measured rates of molecules in water, ωB97M-V's barriers are 13 kJ/mol (17%) off on average, which is over a hundredfold in rate. It orders 49 of 53 clearly different pairs of molecules' rates rightly, but its differences are about as far off as the measured ones are large. Against 19 etch rates of Si, Ge and their compounds, each taken as one site's barrier, it's 27 kJ/mol (30%) off, and orders only 16 of 21 clear pairs rightly, so it doesn't predict selectivities. Its 22 activation energies are 30 kJ/mol (51%) too low on average. No molecule tested an oxidation, fluoride's attack on Si, or any bond of Si or Ge but Si–O, and nothing tested HfO₂, ZrO₂, a low-k film or any III–V compound but AlN. For Si–O bonds, ωB97M-V's barriers are 13 kJ/mol (19%) too high on average for four methylsiloxanes with H₃O⁺ and OH⁻, but 30 (30%) too low against six etch rates of silica. Water's own path also runs in such a bath, so a barrier above water's doesn't mean that this etchant slows the step. In our own tests, three new searches in place of the one, with an earlier and less thorough way of following them up, moved 102 barriers by 4 kJ/mol (6%) on average, 13 of them by over 10, and by at most 26. Converging and vibrating the structures again in a triple-zeta basis on every atom moved 21 smaller cases' barriers by 1.2 kJ/mol (1.4%) on average, and by at most 4. The forces leave out the grid's response. Adding it, on a finer grid, moved 34 structures' free energies by 0.3 kJ/mol on average (0.4% of a typical barrier), and by at most 3.", "separate_reactants": {"about": "The zero of every level is the cluster alone at 1 mol/L, and the etchant together with its waters at 1 mol/L, each in the continuum.", "cluster": {"centre": "Si2", "centre's_charge": 1.42, "centre's_neighbours": [{"atoms": "Si2–O4", "group": "O(Si), which leaves", "length_ang": 1.663, "bond_order": 0.71, "charge": -1.01, "hydrogen_bonds_accepted": 0}, {"atoms": "Si2–C1", "group": "CH₃", "length_ang": 1.86, "bond_order": 0.84, "charge": -0.92, "angle_from_the_leaving_atom": 109}, {"atoms": "Si2–C3", "group": "CH₃", "length_ang": 1.86, "bond_order": 0.84, "charge": -0.92, "angle_from_the_leaving_atom": 110}, {"atoms": "Si2–H9", "group": "H", "length_ang": 1.488, "bond_order": 0.89, "charge": -0.2, "angle_from_the_leaving_atom": 105}], "highest_filled_eV": -10.394, "lowest_empty_eV": 1.067}, "etchant_with_its_waters": {"molecules": "OH⁻ + 3 H₂O", "highest_filled_eV": -9.85}}, "mechanism": "associative: the centre takes a new group, and the bond breaks afterwards", "lowest_path_found": [{"point": "the reactants' complex", "molecules": "Si₂C₂H₁₀O + OH⁻ + 3 H₂O", "free_energy_at_25_C_kJ_per_mol": {"ωB97M-V": 38.0, "PBE0-D3(BJ)": 37.9, "r²SCAN-D4": 36.1, "LC-ωPBE-D3(BJ)": 40.0, "CCSD(T)": 40.4, "ωB97M-V in C-PCM": 47.4}, "energy_without_thermal_terms_by_ωB97M-V_kJ_per_mol": -26.0, "centre": "Si2", "centre's_charge": 1.41, "centre's_neighbours": [{"atoms": "Si2–O4", "group": "O(Si), which leaves", "length_ang": 1.673, "bond_order": 0.7, "charge": -1.0, "hydrogen_bonds_accepted": 1}, {"atoms": "Si2–C1", "group": "CH₃", "length_ang": 1.856, "bond_order": 0.86, "charge": -0.9, "angle_from_the_leaving_atom": 108}, {"atoms": "Si2–C3", "group": "CH₃", "length_ang": 1.859, "bond_order": 0.85, "charge": -0.91, "angle_from_the_leaving_atom": 109}, {"atoms": "Si2–H13", "group": "H", "length_ang": 1.491, "bond_order": 0.88, "charge": -0.2, "angle_from_the_leaving_atom": 107}]}, {"point": "saddle 1", "what": "Between the two ends of its descents, Si2–O6 forms.", "unstable_mode_per_cm": "85i", "that_mode_mostly_changes": ["Si2–O6"], "free_energy_at_25_C_kJ_per_mol": {"ωB97M-V": 55.8, "PBE0-D3(BJ)": 60.2, "r²SCAN-D4": 53.7, "LC-ωPBE-D3(BJ)": 63.0, "CCSD(T)": 61.3, "ωB97M-V in C-PCM": 53.8}, "energy_without_thermal_terms_by_ωB97M-V_kJ_per_mol": -6.6, "centre": "Si2", "centre's_charge": 1.38, "centre's_neighbours": [{"atoms": "Si2–O4", "group": "O(Si), which leaves", "length_ang": 1.715, "bond_order": 0.62, "charge": -1.03, "hydrogen_bonds_accepted": 0}, {"atoms": "Si2–C1", "group": "CH₃", "length_ang": 1.869, "bond_order": 0.84, "charge": -0.9, "angle_from_the_leaving_atom": 102}, {"atoms": "Si2–C3", "group": "CH₃", "length_ang": 1.869, "bond_order": 0.85, "charge": -0.89, "angle_from_the_leaving_atom": 102}, {"atoms": "Si2–O6", "group": "OH", "length_ang": 2.611, "bond_order": 0.14, "charge": -0.92, "hydrogen_bonds_accepted": 2, "angle_from_the_leaving_atom": 171}, {"atoms": "Si2–H13", "group": "H", "length_ang": 1.482, "bond_order": 0.88, "charge": -0.2, "angle_from_the_leaving_atom": 100}]}, {"point": "intermediate 1", "what": "an adduct", "molecules": "Si₂C₂H₁₁O₂⁻ + 3 H₂O", "free_energy_at_25_C_kJ_per_mol": {"ωB97M-V": 40.5, "PBE0-D3(BJ)": 48.2, "r²SCAN-D4": 44.4, "LC-ωPBE-D3(BJ)": 49.2, "CCSD(T)": 43.2, "ωB97M-V in C-PCM": 37.0}, "energy_without_thermal_terms_by_ωB97M-V_kJ_per_mol": -32.1, "centre": "Si2", "centre's_charge": 1.36, "centre's_neighbours": [{"atoms": "Si2–O4", "group": "O(Si), which leaves", "length_ang": 1.932, "bond_order": 0.4, "charge": -1.02, "hydrogen_bonds_accepted": 1}, {"atoms": "Si2–C1", "group": "CH₃", "length_ang": 1.89, "bond_order": 0.82, "charge": -0.88, "angle_from_the_leaving_atom": 92}, {"atoms": "Si2–C3", "group": "CH₃", "length_ang": 1.891, "bond_order": 0.81, "charge": -0.89, "angle_from_the_leaving_atom": 91}, {"atoms": "Si2–O6", "group": "OH", "length_ang": 1.849, "bond_order": 0.49, "charge": -0.92, "hydrogen_bonds_accepted": 1, "angle_from_the_leaving_atom": 168}, {"atoms": "Si2–H13", "group": "H", "length_ang": 1.49, "bond_order": 0.86, "charge": -0.22, "angle_from_the_leaving_atom": 83}]}, {"point": "saddle 2", "what": "Between the two ends of its descents, Si2–O4 breaks.", "unstable_mode_per_cm": "96i", "that_mode_mostly_changes": ["Si2–O4"], "free_energy_at_25_C_kJ_per_mol": {"ωB97M-V": 49.0, "PBE0-D3(BJ)": 56.1, "r²SCAN-D4": 51.8, "LC-ωPBE-D3(BJ)": 58.5, "CCSD(T)": 52.8, "ωB97M-V in C-PCM": 47.1}, "energy_without_thermal_terms_by_ωB97M-V_kJ_per_mol": -19.6, "centre": "Si2", "centre's_charge": 1.37, "centre's_neighbours": [{"atoms": "Si2–O4", "group": "O(Si), which leaves", "length_ang": 2.421, "bond_order": 0.18, "charge": -1.07, "hydrogen_bonds_accepted": 1}, {"atoms": "Si2–C1", "group": "CH₃", "length_ang": 1.874, "bond_order": 0.83, "charge": -0.89, "angle_from_the_leaving_atom": 85}, {"atoms": "Si2–C3", "group": "CH₃", "length_ang": 1.876, "bond_order": 0.84, "charge": -0.89, "angle_from_the_leaving_atom": 86}, {"atoms": "Si2–O9", "group": "OH", "length_ang": 1.747, "bond_order": 0.61, "charge": -0.91, "hydrogen_bonds_accepted": 1, "angle_from_the_leaving_atom": 166}, {"atoms": "Si2–H13", "group": "H", "length_ang": 1.476, "bond_order": 0.89, "charge": -0.2, "angle_from_the_leaving_atom": 73}]}, {"point": "the products' complex", "molecules": "SiC₂H₈O + SiH₃O⁻ + 3 H₂O", "free_energy_at_25_C_kJ_per_mol": {"ωB97M-V": 2.9, "PBE0-D3(BJ)": 1.9, "r²SCAN-D4": -3.3, "LC-ωPBE-D3(BJ)": 7.2, "CCSD(T)": 3.4, "ωB97M-V in C-PCM": 4.3}, "energy_without_thermal_terms_by_ωB97M-V_kJ_per_mol": -66.2, "centre": "Si2", "centre's_charge": 1.41, "centre's_neighbours": [{"atoms": "Si2–O4", "group": "O(Si), which leaves", "length_ang": 3.653, "bond_order": 0, "charge": -1.03, "hydrogen_bonds_accepted": 3}, {"atoms": "Si2–C1", "group": "CH₃", "length_ang": 1.865, "bond_order": 0.84, "charge": -0.92}, {"atoms": "Si2–C3", "group": "CH₃", "length_ang": 1.866, "bond_order": 0.83, "charge": -0.92}, {"atoms": "Si2–O6", "group": "OH", "length_ang": 1.661, "bond_order": 0.77, "charge": -0.93, "hydrogen_bonds_accepted": 1}, {"atoms": "Si2–H13", "group": "H", "length_ang": 1.493, "bond_order": 0.88, "charge": -0.21}]}], "barrier": {"at_25_C_kJ_per_mol": {"ωB97M-V": 55.8, "PBE0-D3(BJ)": 60.2, "r²SCAN-D4": 53.7, "LC-ωPBE-D3(BJ)": 63.0, "CCSD(T)": 61.3, "ωB97M-V in C-PCM": 53.8}, "range_over_the_methods_kJ_per_mol": 9.3, "that_range_as_percent_of_ωB97M-V's_barrier": 17, "by_ωB97M-V_it_runs": "from the separate reactants to saddle 1", "its_parts_by_ωB97M-V_kJ_per_mol": {"energy_in_a_vacuum": -58.9, "the_continuum": 52.2, "zero_point_energy": 8.6, "thermal_enthalpy": -1.8, "minus_T_times_entropy": 55.7}, "the_same_rise_by_the_structures'_B3LYP-D4_kJ_per_mol": 64.8}, "rates": [{"celsius": 25, "barrier_by_ωB97M-V_kJ_per_mol": 55.8, "log10_of_the_rate_per_second_with_1_mol_per_L_of_etchant": {"ωB97M-V": 3.0, "PBE0-D3(BJ)": 2.3, "r²SCAN-D4": 3.4, "LC-ωPBE-D3(BJ)": 1.8, "CCSD(T)": 2.1, "ωB97M-V in C-PCM": 3.4}, "log10_of_the_dilute_rate_constant_from_the_separate_reactants_by_ωB97M-V_L_per_mol_s": 3.0}, {"celsius": 80, "barrier_by_ωB97M-V_kJ_per_mol": 66.1, "log10_of_the_rate_per_second_with_1_mol_per_L_of_etchant": {"ωB97M-V": 3.1, "PBE0-D3(BJ)": 2.4, "r²SCAN-D4": 3.4, "LC-ωPBE-D3(BJ)": 2.0, "CCSD(T)": 2.3, "ωB97M-V in C-PCM": 3.4}}], "net_reaction": {"about": "That bond's reaction with the neutral reagent, between separate molecules in the continuum with no explicit water, each at 1 mol/L but for water, which is pure. Against eight measured equilibria, ωB97M-V's net reactions are 28 kJ/mol (109%) too favourable for the four in which HF replaces a borate's OH, and 6 (47%) off on average for the rest.", "smiles": "C[SiH](C)O[SiH3] + O >> C[SiH](C)O + O[SiH3]", "free_energy_at_25_C_kJ_per_mol": {"ωB97M-V": 6.6, "PBE0-D3(BJ)": 7.6, "r²SCAN-D4": 6.0, "LC-ωPBE-D3(BJ)": 9.1, "CCSD(T)": 8.9, "ωB97M-V in C-PCM": 7.0}, "energy_without_thermal_terms_by_ωB97M-V_kJ_per_mol": 19.6}, "starts_in_the_search": 9871, "series": ["Si(CH₃)₂R–OSiH₃, in which what changes is the group R on the centre", "SiH(CH₃)₂–OSiH₃ with each etchant"], "structures_ang": {"the separate cluster": ["C -0.724 -1.777 -0.343", "Si -0.643 -0.204 0.646", "C 0.834 -0.171 1.776", "O -0.582 1.098 -0.388", "Si 0.259 1.811 -1.601", "H -0.810 -2.647 0.330", "H 0.189 -1.904 -0.949", "H -1.593 -1.780 -1.022", "H -1.894 -0.024 1.430", "H 0.782 -1.007 2.495", "H 1.769 -0.274 1.200", "H 0.881 0.771 2.347", "H 1.596 2.244 -1.122", "H -0.504 2.995 -2.063", "H 0.440 0.869 -2.735"], "the reactants' complex": ["C -0.113 2.364 0.788", "Si 1.281 1.157 0.581", "C 1.660 0.800 -1.203", "O 0.852 -0.265 1.352", "Si 1.553 -1.683 1.818", "O -2.079 1.063 -2.362", "O -0.174 -2.509 -1.366", "O -2.060 -0.503 1.643", "O -2.311 -1.085 -0.903", "H 0.164 3.333 0.340", "H -0.345 2.530 1.852", "H -1.024 2.001 0.285", "H 2.506 1.662 1.263", "H 0.758 0.444 -1.727", "H 2.011 1.715 -1.709", "H 2.445 0.032 -1.300", "H 2.376 -1.457 3.032", "H 2.423 -2.214 0.741", "H 0.475 -2.649 2.125", "H -2.176 0.224 -1.791", "H -1.011 -1.956 -1.194", "H 0.527 -1.858 -1.509", "H -2.206 -0.740 0.669", "H -1.099 -0.359 1.693", "H -3.113 -1.577 -1.133", "H -1.321 1.531 -1.985"], "saddle 1": ["C 0.645 1.085 0.149", "Si -1.051 0.345 0.417", "C -1.250 -0.707 1.950", "O -1.992 1.723 0.814", "Si -2.539 3.071 0.077", "O 0.108 -1.820 -0.467", "O 3.515 -1.292 -1.407", "O 2.213 -2.360 0.848", "O 1.027 -0.946 -2.672", "H 1.443 0.333 0.127", "H 0.854 1.798 0.964", "H 0.673 1.650 -0.798", "H -1.765 -0.102 -0.802", "H -0.305 -1.200 2.221", "H -1.576 -0.083 2.798", "H -2.006 -1.494 1.795", "H -3.049 2.771 -1.289", "H -1.465 4.093 -0.050", "H -3.644 3.650 0.883", "H -0.590 -2.487 -0.518", "H 3.160 -1.656 -0.564", "H 2.700 -1.113 -1.931", "H 1.316 -2.174 0.358", "H 2.211 -1.769 1.615", "H 0.590 -1.303 -1.800", "H 0.775 -0.012 -2.717"], "intermediate 1": ["C -1.077 -1.808 -1.586", "Si -0.141 -0.388 -0.760", "C -1.204 1.014 -0.069", "O -0.152 -1.281 0.953", "Si -1.220 -2.186 1.768", "O 0.255 0.500 -2.332", "O 1.741 2.587 -1.679", "O 1.601 0.138 2.371", "O 2.266 2.544 1.074", "H -1.952 -2.124 -0.993", "H -0.422 -2.690 -1.689", "H -1.435 -1.539 -2.593", "H 1.337 -0.437 -0.579", "H -1.951 0.652 0.653", "H -0.562 1.740 0.459", "H -1.727 1.563 -0.869", "H -2.627 -1.707 1.626", "H -0.896 -2.170 3.224", "H -1.213 -3.615 1.335", "H -0.529 0.784 -2.826", "H 1.181 1.800 -1.965", "H 2.574 2.491 -2.164", "H 1.159 0.370 3.201", "H 0.931 -0.407 1.866", "H 2.002 1.679 1.460", "H 2.060 2.488 0.114"], "saddle 2": ["C -0.722 0.916 -1.032", "Si -0.975 -0.528 0.136", "C -1.488 -2.135 -0.684", "O 1.280 -1.148 -0.492", "Si 1.799 -1.745 -1.887", "O -1.783 2.197 2.495", "O 0.923 2.661 1.893", "O 2.482 0.839 0.610", "O -2.429 -0.040 0.973", "H -1.702 1.272 -1.394", "H -0.241 1.756 -0.507", "H -0.103 0.654 -1.900", "H -0.185 -0.598 1.381", "H -1.154 -3.003 -0.092", "H -1.062 -2.236 -1.694", "H -2.586 -2.189 -0.771", "H 3.240 -1.423 -2.153", "H 1.051 -1.237 -3.084", "H 1.699 -3.239 -1.970", "H -2.055 1.411 1.966", "H -0.834 2.328 2.276", "H 1.415 2.899 2.692", "H 1.477 1.967 1.446", "H 2.013 0.039 0.172", "H -3.197 0.130 0.408", "H 3.134 0.454 1.213"], "the products' complex": ["C 1.715 1.890 -0.052", "Si 0.859 1.240 1.472", "C -0.682 2.218 1.858", "O 0.248 -1.299 -1.082", "Si 1.504 -1.502 -2.072", "O 0.492 -0.370 1.296", "O -2.087 -1.362 1.740", "O -1.634 0.529 -1.576", "O -1.687 -2.994 -0.536", "H 2.020 2.940 0.097", "H 1.042 1.852 -0.924", "H 2.617 1.301 -0.287", "H 1.783 1.332 2.642", "H -1.391 2.180 1.015", "H -0.432 3.276 2.048", "H -1.190 1.822 2.753", "H 1.564 -0.466 -3.150", "H 2.815 -1.434 -1.354", "H 1.473 -2.826 -2.769", "H 0.437 -0.738 0.343", "H -2.079 -1.975 0.972", "H -1.197 -0.949 1.695", "H -0.918 -0.146 -1.404", "H -1.977 0.744 -0.696", "H -0.934 -2.385 -0.808", "H -2.362 -2.881 -1.221"]}, "run_times": ["search by a learned potential (OrbMol-v2) plus a model of solvation (26 atoms): 876 s on 32 vCPUs (AMD EPYC).", "convergence of saddles, with the descents to their ends, by B3LYP-D4 in C-PCM water, in PySCF, 2 runs (26 atoms): 486 to 548 s each on 8 vCPUs (AMD EPYC).", "relaxation of the lowest candidates by B3LYP-D4 in C-PCM water, in PySCF, 3 runs (26 atoms): 274 to 836 s each on 8 vCPUs (AMD EPYC).", "vibrations by B3LYP-D4 in C-PCM water, in PySCF, 5 runs (26 atoms): 534 to 757 s each on 16 vCPUs (AMD EPYC, Intel Xeon).", "search by a learned potential (OrbMol-v2) plus a model of solvation, 3 runs (11 to 15 atoms): 18 to 298 s each on 16 vCPUs (AMD EPYC).", "relaxation of the lowest candidates by B3LYP-D4 in C-PCM water, in PySCF, 5 runs (3 to 15 atoms): 17 to 148 s each on 4 vCPUs (AMD EPYC, Intel Xeon).", "vibrations by B3LYP-D4 in C-PCM water, in PySCF, 5 runs (3 to 15 atoms): 7 to 272 s each on 4 vCPUs (AMD EPYC).", "search by a learned potential (OrbMol-v2) plus a model of solvation, 2 runs (3 to 6 atoms): 10 to 18 s each on 4 vCPUs (AMD EPYC).", "def2-TZVPD single points in PySCF, in four functionals in SMD water, and in ωB97M-V also in C-PCM and a vacuum, 10 runs (3 to 26 atoms): 18 to 782 s each on 4 vCPUs (AMD EPYC)."]}